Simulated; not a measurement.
{"series": "Capture at the levels of F_O–Ti_Hf in Hf₀.₅Zr₀.₅O₂ in hafnia's polar orthorhombic form, with Hf and Zr in alternate (001) planes", "what_changes": "the charge", "about": "These values are gathered from the members' own records, and the series may have further members that aren't given here. A pair of members is compared in the methods that have both. The methods disagree on it if two put it in opposite orders, each by more than any stated margin, and it's otherwise too close to tell if one is within that margin. Signs are counted likewise. A percentage is null where the mean size is within the margin. Agreement between methods doesn't show that they're right.", "quantities": [{"quantity": "the level above the valence band, in eV", "methods_and_checks": ["DFT, in supercells of 120 to 224 sites, with the screened hybrid HSE06, r²SCAN with 1/ε∞ of exact exchange (DD-r²SCAN), the middle-range hybrid HISS and plain r²SCAN. Each has its own band edges and its own curves, along the line between the two charges' minima. A small v is a vacancy. HSE06's levels passed their lab check, missing 55 measured ones, mostly in Si, Ge and GaN, by 0.13 eV on average (10% of the gap), while HISS's and r²SCAN's failed it. HSE06's differences within a host missed by 0.14 eV, nearly their own mean size, its only three in oxides were about 0.4 eV too shallow, and no gate oxide or silicon nitride was checked."], "members": [{"member": "(+2/+1)", "note": "It lies on site 1 of O's 4 kinds (1 Hf and 2 Zr at a mean 2.11 Å in the crystal). Its own record has further notes. It's outside the gap in r²SCAN.", "HSE06": 0.61, "DD-r²SCAN": 0.97, "HISS": 1.06, "r²SCAN": -0.04}, {"member": "(0/-1)", "note": "It lies on site 2 of O's 4 kinds (2 Hf and 1 Zr at a mean 2.11 Å in the crystal).", "HSE06": 4.82, "DD-r²SCAN": 5.1, "HISS": 5.35, "r²SCAN": 3.98}], "agreement": {"margin": 0.03, "all methods": {"on_each_pair's_order": {"disagree": 0}}, "DD-r²SCAN against HSE06": {"on_each_member's_sign": {"disagree": 0}, "on_each_pair's_order": {"disagree": 0}, "mean_difference": 0.32, "mean_absolute_difference_as_percent_of_the_mean_size": 11.8, "mean_absolute_difference_in_changes_between_members_as_percent_of_their_mean_size": 1.9}, "HISS against HSE06": {"on_each_member's_sign": {"disagree": 0}, "on_each_pair's_order": {"disagree": 0}, "mean_difference": 0.49, "mean_absolute_difference_as_percent_of_the_mean_size": 18.0, "mean_absolute_difference_in_changes_between_members_as_percent_of_their_mean_size": 1.9}, "r²SCAN against HSE06": {"on_each_pair's_order": {"disagree": 0}, "mean_difference": -0.745, "mean_absolute_difference_as_percent_of_the_mean_size": 27.4, "mean_absolute_difference_in_changes_between_members_as_percent_of_their_mean_size": 4.5}}}, {"quantity": "the mean of the two charges' relaxation energies, in eV", "methods_and_checks": ["DFT, in supercells of 120 to 224 sites, with the screened hybrid HSE06, r²SCAN with 1/ε∞ of exact exchange (DD-r²SCAN), the middle-range hybrid HISS and plain r²SCAN. Each has its own band edges and its own curves, along the line between the two charges' minima. A small v is a vacancy. These missed their lab check: 20 in HSE06, mostly in GaN, were too large by 0.17 eV on average (53% of their mean), as an offset and not a factor, though changes within a host were good to 28%."], "members": [{"member": "(+2/+1)", "note": "It lies on site 1 of O's 4 kinds (1 Hf and 2 Zr at a mean 2.11 Å in the crystal). Its own record has further notes. HSE06's, DD-r²SCAN's and r²SCAN's rest on an extended curve.", "HSE06": 1.36, "DD-r²SCAN": 1.34, "HISS": 1.42, "r²SCAN": 1.03}, {"member": "(0/-1)", "note": "It lies on site 2 of O's 4 kinds (2 Hf and 1 Zr at a mean 2.11 Å in the crystal). r²SCAN's rests on an extended curve.", "HSE06": 0.93, "DD-r²SCAN": 0.99, "HISS": 1.09, "r²SCAN": 0.71}], "agreement": {"margin": 0.03, "all methods": {"on_each_member's_sign": {"disagree": 0}, "on_each_pair's_order": {"disagree": 0}}, "DD-r²SCAN against HSE06": {"on_each_member's_sign": {"disagree": 0}, "on_each_pair's_order": {"disagree": 0}, "mean_difference": 0.02, "mean_absolute_difference_as_percent_of_the_mean_size": 3.5, "mean_absolute_difference_in_changes_between_members_as_percent_of_their_mean_size": 18.6}, "HISS against HSE06": {"on_each_member's_sign": {"disagree": 0}, "on_each_pair's_order": {"disagree": 0}, "mean_difference": 0.11, "mean_absolute_difference_as_percent_of_the_mean_size": 9.6, "mean_absolute_difference_in_changes_between_members_as_percent_of_their_mean_size": 23.3}, "r²SCAN against HSE06": {"on_each_member's_sign": {"disagree": 0}, "on_each_pair's_order": {"disagree": 0}, "mean_difference": -0.275, "mean_absolute_difference_as_percent_of_the_mean_size": 24.0, "mean_absolute_difference_in_changes_between_members_as_percent_of_their_mean_size": 25.6}}}, {"quantity": "the classical barrier to capturing an electron, in eV, where the level is in the gap and the curves give one under 2.5", "methods_and_checks": ["DFT, in supercells of 120 to 224 sites, with the screened hybrid HSE06, r²SCAN with 1/ε∞ of exact exchange (DD-r²SCAN), the middle-range hybrid HISS and plain r²SCAN. Each has its own band edges and its own curves, along the line between the two charges' minima. A small v is a vacancy. These missed their lab check: half of 16 in HSE06 were 0.12 to 2.3 eV where the measured activation energy is under 0.09, so a high one doesn't show that the real capture is slow."], "members": [{"member": "(+2/+1)", "note": "It lies on site 1 of O's 4 kinds (1 Hf and 2 Zr at a mean 2.11 Å in the crystal). Its own record has further notes."}, {"member": "(0/-1)", "note": "It lies on site 2 of O's 4 kinds (2 Hf and 1 Zr at a mean 2.11 Å in the crystal). DD-r²SCAN's, HISS's and r²SCAN's rest on an extended curve.", "HSE06": 0.0, "DD-r²SCAN": 0.02, "HISS": 0.0, "r²SCAN": 0.01}]}]}